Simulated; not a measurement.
{"formula": "Ca3Ni7C2", "space_group": "R-3m", "property": "electric field gradients and quadrupole couplings", "method": {"name": "r²SCAN", "program": "our DFT code", "known_error": "In our tests on 74 crystals, 83 quadrupole couplings of various elements lay typically 10% from the measured ones, and within 25% four times in five, though small ones can be far off."}, "notes": ["The gradients are for atoms at rest. Vzz is the tensor's principal value of largest size. A coupling is the size of eQVzz/h, for the isotope's tabulated quadrupole moment Q (Stone, IAEA, INDC(NDS)-0833, 2021). A site's number counts its element's sites in the structure's order."], "caution": "Some of these results are doubtful; see the notes after them.", "structure": {"cell": {"a": 5.116, "c": 20.705}, "sites": [["Ca", "3a", 0, 0, 0], ["Ca", "6c", 0, 0, 0.146], ["Ni", "3b", 0, 0, 0.5], ["Ni", "18h", 0.1637, 0.8363, 0.3943], ["C", "6c", 0, 0, 0.3307]], "relaxed_in": "r²SCAN", "starting_structure": "a calculated one, made by putting other elements into a structure from the Materials Project or the Crystallography Open Database and relaxing it with the learned potential PET-OMat"}, "values": {"sites": {"Ca1": {"Vzz_1e21_V_per_m2": 4.65, "asymmetry": 0.0, "Vzz_axis": "along c (towards a neighbouring Ca)", "isotope": "43Ca", "quadrupole_coupling_size_MHz": 4.59, "highest_NQR_line_MHz": 0.984}, "Ca2": {"Vzz_1e21_V_per_m2": -0.62, "asymmetry": 0.0, "Vzz_axis": "along c (towards a neighbouring Ca)", "isotope": "43Ca", "quadrupole_coupling_size_MHz": 0.61, "highest_NQR_line_MHz": 0.131}, "Ni1": {"Vzz_1e21_V_per_m2": -1.89, "asymmetry": 0.0, "isotope": "61Ni", "quadrupole_coupling_size_MHz": 7.39, "highest_NQR_line_MHz": 3.7}, "Ni2": {"Vzz_1e21_V_per_m2": -2.35, "asymmetry": 0.17, "isotope": "61Ni", "quadrupole_coupling_size_MHz": 9.22, "highest_NQR_line_MHz": 4.63}, "C": {"Vzz_1e21_V_per_m2": 0.37, "asymmetry": 0.0}}}, "ground_state": {"method": "r²SCAN", "program": "our DFT code", "energy_above_hull_meV_per_atom": 23, "magnetic_order": "none"}, "notes_on_the_results": {"notes": ["The gradient at Ni1 and Ni2 is less sure than the known error says. In our repeats of gradients over 0.3 × 10²¹ V/m² that passed our other checks, our DFT code's and VASP's sizes differed by over a quarter at 17 of 48 sites of Ni and 12 of 44 of Ir, against 4% of all others.", "At Ni1, Ni2 and C, a coarser mesh of k-points may change the gradient by up to a quarter, or by 0.04 × 10²¹ V/m² where it is small."]}, "run_times": {"this_property": ["Our DFT code, r²SCAN single point with electric field gradients (12 atoms, 1,323 k-points): 15 s on 16 vCPUs (AMD EPYC).", "Our DFT code, r²SCAN single point with electric field gradients (12 atoms, 675 k-points): 26 s on 4 vCPUs (AMD EPYC).", "Together these used 5.7 vCPU-minutes."]}}